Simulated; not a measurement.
{"formula": "BiInS3", "space_group": "Pnma", "property": "shifts of the vibrations at Γ with pressure", "method": {"name": "harmonic modes at Γ, from force constants by displacements in r²SCAN+rVV10, in cells with 2% less and more volume, with the shape and atoms relaxed", "program": "The DFT code, with our own scripts for the modes and their slopes", "known_error": "In our tests on 14 insulators without moments, half of 62 measured slopes, all under 10 cm⁻¹ per GPa, were met within 0.4, and nine in ten within 1.1."}, "notes": ["A Grüneisen parameter is −d ln ν/d ln V, and a slope is that times the frequency over the bulk modulus, both at zero pressure and 0 K.", "Under 50 cm⁻¹ neither a Grüneisen parameter nor a slope counts as a value, since a small error in the forces can change them much.", "In our tests, two codes' Grüneisen parameters differed by up to 0.15 for lines above 170 cm⁻¹, and mostly by up to 0.4 for those from 90 to 150, and none under 90 was compared. For a line near 90 cm⁻¹ that pressure softens fast, they were −5.9 and −4.4.", "Polar modes are taken at their transverse frequencies.", "The vibrations are calculated without spin–orbit coupling, which can shift them with such heavy atoms.", "The remaining notes are on the crystal's structure and ground state.", "Without spin–orbit coupling, the gap in r²SCAN+rVV10 of a compound of Pb, Bi or Po can be far wider than the real one, as it is in PbTe and Bi₂Te₃.", "With spin–orbit coupling a gap in r²SCAN+rVV10 is usually too narrow, so it needn't be nearer the real one than the gap without."], "caution": "The crystal's structure or ground state is in some doubt; see the notes after the results.", "structure": {"cell": {"a": 9.333, "b": 3.903, "c": 13.11}, "sites": [["Bi", "4c", 0.0166, 0.25, 0.155], ["In", "4c", 0.1571, 0.25, 0.5428], ["S", "4c", 0.1605, 0.25, 0.9776], ["S", "4c", 0.3053, 0.25, 0.7095], ["S", "4c", 0.4965, 0.25, 0.1153]], "relaxed_in": "r²SCAN+rVV10", "starting_structure": "a calculated one from the Alexandria database"}, "values": {"highest_mode_slope_cm-1_per_GPa": 8.2, "highest_mode_gruneisen_parameter": 1.09, "least_gruneisen_parameter_of_modes_from_50_cm-1": -0.96, "modes": [{"frequency_cm-1": 25, "symmetry": "B1u", "allowed_in": "infrared", "gruneisen_parameter": null, "slope_cm-1_per_GPa": null, "kinetic_energy_and_motion": "Bi 52%, In 26%, S 22%"}, {"frequency_cm-1": 28, "symmetry": "Au", "allowed_in": "neither Raman nor infrared", "gruneisen_parameter": null, "slope_cm-1_per_GPa": null, "kinetic_energy_and_motion": "Bi 62%, In 19%, S 19%"}, {"frequency_cm-1": 42, "symmetry": "B3u", "allowed_in": "infrared", "gruneisen_parameter": null, "slope_cm-1_per_GPa": null, "kinetic_energy_and_motion": "Bi 92%"}, {"frequency_cm-1": 44, "symmetry": "B1g", "allowed_in": "Raman", "gruneisen_parameter": null, "slope_cm-1_per_GPa": null, "kinetic_energy_and_motion": "Bi 95%"}, {"frequency_cm-1": 45, "symmetry": "B3g", "allowed_in": "Raman", "gruneisen_parameter": null, "slope_cm-1_per_GPa": null, "kinetic_energy_and_motion": "Bi 95%"}, {"frequency_cm-1": 47, "symmetry": "Ag", "allowed_in": "Raman", "gruneisen_parameter": null, "slope_cm-1_per_GPa": null, "kinetic_energy_and_motion": "Bi 64%, In 31%"}, {"frequency_cm-1": 53, "symmetry": "B2g", "allowed_in": "Raman", "gruneisen_parameter": 0.0, "slope_cm-1_per_GPa": 0.0, "kinetic_energy_and_motion": "Bi 56%, In 33%"}, {"frequency_cm-1": 57, "symmetry": "Ag", "allowed_in": "Raman", "gruneisen_parameter": 0.2, "slope_cm-1_per_GPa": 0.3, "kinetic_energy_and_motion": "Bi 84%"}, {"frequency_cm-1": 62, "symmetry": "Au", "allowed_in": "neither Raman nor infrared", "gruneisen_parameter": 1.9, "slope_cm-1_per_GPa": 2.8, "kinetic_energy_and_motion": "In 61%, Bi 26%"}, {"frequency_cm-1": 63, "symmetry": "B1u", "allowed_in": "infrared", "gruneisen_parameter": 4.5, "slope_cm-1_per_GPa": 6.7, "kinetic_energy_and_motion": "Bi 45%, In 37%, S 18%"}, {"frequency_cm-1": 64, "symmetry": "B2u", "allowed_in": "infrared", "gruneisen_parameter": 1.5, "slope_cm-1_per_GPa": 2.2, "kinetic_energy_and_motion": "In 49%, Bi 40%"}, {"frequency_cm-1": 73, "symmetry": "B1g", "allowed_in": "Raman", "gruneisen_parameter": 0.5, "slope_cm-1_per_GPa": 0.9, "kinetic_energy_and_motion": "In 87%"}, {"frequency_cm-1": 75, "symmetry": "B3g", "allowed_in": "Raman", "gruneisen_parameter": 0.6, "slope_cm-1_per_GPa": 1.1, "kinetic_energy_and_motion": "In 88%"}, {"frequency_cm-1": 75, "symmetry": "B2g", "allowed_in": "Raman", "gruneisen_parameter": 0.5, "slope_cm-1_per_GPa": 0.9, "kinetic_energy_and_motion": "Bi 51%, In 38%"}, {"frequency_cm-1": 80, "symmetry": "B2g", "allowed_in": "Raman", "gruneisen_parameter": 2.1, "slope_cm-1_per_GPa": 4.0, "kinetic_energy_and_motion": "Bi 70%, S 17%"}, {"frequency_cm-1": 83, "symmetry": "Ag", "allowed_in": "Raman", "gruneisen_parameter": 1.4, "slope_cm-1_per_GPa": 2.6, "kinetic_energy_and_motion": "In 57%, Bi 23%, S 19%"}, {"frequency_cm-1": 83, "symmetry": "B3u", "allowed_in": "infrared", "gruneisen_parameter": 2.9, "slope_cm-1_per_GPa": 5.7, "kinetic_energy_and_motion": "In 74%, S 26%"}, {"frequency_cm-1": 110, "symmetry": "B3u", "allowed_in": "infrared", "gruneisen_parameter": 0.5, "slope_cm-1_per_GPa": 1.3, "kinetic_energy_and_motion": "In 50%, Bi 36%"}, {"frequency_cm-1": 113, "symmetry": "B1u", "allowed_in": "infrared", "gruneisen_parameter": 0.7, "slope_cm-1_per_GPa": 1.8, "kinetic_energy_and_motion": "In 55%, Bi 32%"}, {"frequency_cm-1": 131, "symmetry": "B2u", "allowed_in": "infrared", "gruneisen_parameter": 3.4, "slope_cm-1_per_GPa": 10.2, "kinetic_energy_and_motion": "S 86%; stretches Bi–S and In–S"}, {"frequency_cm-1": 132, "symmetry": "Au", "allowed_in": "neither Raman nor infrared", "gruneisen_parameter": 3.2, "slope_cm-1_per_GPa": 9.8, "kinetic_energy_and_motion": "S 87%; stretches Bi–S and In–S"}, {"frequency_cm-1": 149, "symmetry": "Ag", "allowed_in": "Raman", "gruneisen_parameter": 0.6, "slope_cm-1_per_GPa": 2.1, "kinetic_energy_and_motion": "In 64%, S 22%"}, {"frequency_cm-1": 149, "symmetry": "B2g", "allowed_in": "Raman", "gruneisen_parameter": 0.4, "slope_cm-1_per_GPa": 1.5, "kinetic_energy_and_motion": "In 79%, S 17%"}, {"frequency_cm-1": 176, "symmetry": "B1u", "allowed_in": "infrared", "gruneisen_parameter": 1.93, "slope_cm-1_per_GPa": 7.9, "kinetic_energy_and_motion": "S 82%; stretches In–S and Bi–S"}, {"frequency_cm-1": 183, "symmetry": "B1g", "allowed_in": "Raman", "gruneisen_parameter": 1.92, "slope_cm-1_per_GPa": 8.2, "kinetic_energy_and_motion": "S 100%; stretches In–S and Bi–S"}, {"frequency_cm-1": 184, "symmetry": "B3g", "allowed_in": "Raman", "gruneisen_parameter": 2.19, "slope_cm-1_per_GPa": 9.4, "kinetic_energy_and_motion": "S 100%; stretches In–S and Bi–S"}, {"frequency_cm-1": 187, "symmetry": "B3u", "allowed_in": "infrared", "gruneisen_parameter": 1.71, "slope_cm-1_per_GPa": 7.4, "kinetic_energy_and_motion": "S 81%; stretches In–S and Bi–S"}, {"frequency_cm-1": 189, "symmetry": "Ag", "allowed_in": "Raman", "gruneisen_parameter": 1.46, "slope_cm-1_per_GPa": 6.4, "kinetic_energy_and_motion": "S 91%; stretches In–S and Bi–S"}, {"frequency_cm-1": 203, "symmetry": "B3u", "allowed_in": "infrared", "gruneisen_parameter": 0.26, "slope_cm-1_per_GPa": 1.2, "kinetic_energy_and_motion": "S 95%; stretches Bi–S"}, {"frequency_cm-1": 205, "symmetry": "B2g", "allowed_in": "Raman", "gruneisen_parameter": 1.99, "slope_cm-1_per_GPa": 9.5, "kinetic_energy_and_motion": "S 92%; stretches In–S and Bi–S"}, {"frequency_cm-1": 206, "symmetry": "B2u", "allowed_in": "infrared", "gruneisen_parameter": 0.56, "slope_cm-1_per_GPa": 2.6, "kinetic_energy_and_motion": "S 87%; stretches In–S"}, {"frequency_cm-1": 213, "symmetry": "Au", "allowed_in": "neither Raman nor infrared", "gruneisen_parameter": 0.83, "slope_cm-1_per_GPa": 4.1, "kinetic_energy_and_motion": "S 85%; stretches In–S"}, {"frequency_cm-1": 224, "symmetry": "B1g", "allowed_in": "Raman", "gruneisen_parameter": 0.65, "slope_cm-1_per_GPa": 3.4, "kinetic_energy_and_motion": "S 90%; stretches Bi–S and In–S"}, {"frequency_cm-1": 230, "symmetry": "B1u", "allowed_in": "infrared", "gruneisen_parameter": -0.96, "slope_cm-1_per_GPa": -5.1, "kinetic_energy_and_motion": "S 82%; stretches Bi–S"}, {"frequency_cm-1": 231, "symmetry": "Ag", "allowed_in": "Raman", "gruneisen_parameter": -0.59, "slope_cm-1_per_GPa": -3.2, "kinetic_energy_and_motion": "S 90%; stretches Bi–S"}, {"frequency_cm-1": 231, "symmetry": "B3g", "allowed_in": "Raman", "gruneisen_parameter": 0.42, "slope_cm-1_per_GPa": 2.3, "kinetic_energy_and_motion": "S 95%; stretches Bi–S"}, {"frequency_cm-1": 233, "symmetry": "Ag", "allowed_in": "Raman", "gruneisen_parameter": 1.21, "slope_cm-1_per_GPa": 6.6, "kinetic_energy_and_motion": "S 83%, In 16%; stretches In–S"}, {"frequency_cm-1": 234, "symmetry": "B2g", "allowed_in": "Raman", "gruneisen_parameter": 0.42, "slope_cm-1_per_GPa": 2.3, "kinetic_energy_and_motion": "S 87%; stretches In–S and Bi–S"}, {"frequency_cm-1": 236, "symmetry": "Au", "allowed_in": "neither Raman nor infrared", "gruneisen_parameter": 0.57, "slope_cm-1_per_GPa": 3.1, "kinetic_energy_and_motion": "S 96%; stretches Bi–S"}, {"frequency_cm-1": 238, "symmetry": "B3g", "allowed_in": "Raman", "gruneisen_parameter": 0.73, "slope_cm-1_per_GPa": 4.0, "kinetic_energy_and_motion": "S 89%; stretches In–S"}, {"frequency_cm-1": 239, "symmetry": "B2u", "allowed_in": "infrared", "gruneisen_parameter": 0.67, "slope_cm-1_per_GPa": 3.7, "kinetic_energy_and_motion": "S 94%; stretches Bi–S"}, {"frequency_cm-1": 240, "symmetry": "B3u", "allowed_in": "infrared", "gruneisen_parameter": 0.35, "slope_cm-1_per_GPa": 2.0, "kinetic_energy_and_motion": "S 88%; stretches In–S"}, {"frequency_cm-1": 242, "symmetry": "B1g", "allowed_in": "Raman", "gruneisen_parameter": 0.59, "slope_cm-1_per_GPa": 3.3, "kinetic_energy_and_motion": "S 92%; stretches In–S"}, {"frequency_cm-1": 248, "symmetry": "B1u", "allowed_in": "infrared", "gruneisen_parameter": 0.64, "slope_cm-1_per_GPa": 3.7, "kinetic_energy_and_motion": "S 81%, In 17%; stretches In–S and Bi–S"}, {"frequency_cm-1": 258, "symmetry": "B2g", "allowed_in": "Raman", "gruneisen_parameter": -0.12, "slope_cm-1_per_GPa": -0.7, "kinetic_energy_and_motion": "S 92%; stretches Bi–S"}, {"frequency_cm-1": 265, "symmetry": "B1u", "allowed_in": "infrared", "gruneisen_parameter": 0.95, "slope_cm-1_per_GPa": 5.8, "kinetic_energy_and_motion": "S 94%; stretches In–S"}, {"frequency_cm-1": 274, "symmetry": "Ag", "allowed_in": "Raman", "gruneisen_parameter": 0.39, "slope_cm-1_per_GPa": 2.5, "kinetic_energy_and_motion": "S 88%; stretches Bi–S"}, {"frequency_cm-1": 276, "symmetry": "B2g", "allowed_in": "Raman", "gruneisen_parameter": 0.7, "slope_cm-1_per_GPa": 4.5, "kinetic_energy_and_motion": "S 85%; stretches In–S and Bi–S"}, {"frequency_cm-1": 277, "symmetry": "B3u", "allowed_in": "infrared", "gruneisen_parameter": 0.44, "slope_cm-1_per_GPa": 2.8, "kinetic_energy_and_motion": "S 96%; stretches Bi–S"}, {"frequency_cm-1": 279, "symmetry": "B1u", "allowed_in": "infrared", "gruneisen_parameter": 0.84, "slope_cm-1_per_GPa": 5.5, "kinetic_energy_and_motion": "S 94%; stretches In–S and Bi–S"}, {"frequency_cm-1": 289, "symmetry": "B2g", "allowed_in": "Raman", "gruneisen_parameter": 0.71, "slope_cm-1_per_GPa": 4.8, "kinetic_energy_and_motion": "S 95%; stretches Bi–S and In–S"}, {"frequency_cm-1": 289, "symmetry": "B3u", "allowed_in": "infrared", "gruneisen_parameter": 0.63, "slope_cm-1_per_GPa": 4.2, "kinetic_energy_and_motion": "S 93%; stretches In–S and Bi–S"}, {"frequency_cm-1": 293, "symmetry": "Ag", "allowed_in": "Raman", "gruneisen_parameter": 0.8, "slope_cm-1_per_GPa": 5.4, "kinetic_energy_and_motion": "S 94%; stretches In–S and Bi–S"}, {"frequency_cm-1": 301, "symmetry": "B1u", "allowed_in": "infrared", "gruneisen_parameter": 0.42, "slope_cm-1_per_GPa": 2.9, "kinetic_energy_and_motion": "S 90%; stretches Bi–S"}, {"frequency_cm-1": 307, "symmetry": "B3u", "allowed_in": "infrared", "gruneisen_parameter": 0.45, "slope_cm-1_per_GPa": 3.2, "kinetic_energy_and_motion": "S 79%, In 18%; stretches In–S and Bi–S"}, {"frequency_cm-1": 319, "symmetry": "Ag", "allowed_in": "Raman", "gruneisen_parameter": 1.03, "slope_cm-1_per_GPa": 7.6, "kinetic_energy_and_motion": "S 97%; stretches In–S and Bi–S"}, {"frequency_cm-1": 326, "symmetry": "B2g", "allowed_in": "Raman", "gruneisen_parameter": 1.09, "slope_cm-1_per_GPa": 8.2, "kinetic_energy_and_motion": "S 93%; stretches In–S and Bi–S"}], "bulk_modulus_GPa": 43, "percent_change_of_axes_for_1_percent_of_volume": {"a": 0.43, "b": 0.23, "c": 0.34}}, "ground_state": {"method": "r²SCAN+rVV10", "program": "dft", "energy_above_hull_meV_per_atom": 0, "magnetic_order": "none"}, "notes_on_the_results": {"notes": ["A separate calculation of its harmonic spectrum, by frozen waves, found no imaginary mode at its own wavevectors.", "The remaining notes are on the crystal's structure and ground state.", "Learned potentials relaxed some other structures of this formula and put them higher, and DFT didn't calculate them, so one may still be lower."]}, "run_times": {"this_property": ["r²SCAN+rVV10 relaxation in a fixed cell, 8 runs (20 atoms, 84 k-points): from 11 s (1 step) to 30 s (7 steps) on 16 vCPUs (AMD EPYC), summing to 3.0 min.", "r²SCAN+rVV10 finite-difference Γ-point phonons with their ground state, 3 runs (20 atoms, 36 k-points): 93 s to 2.3 min each on 16 vCPUs (AMD EPYC), summing to 5.4 min.", "Together these used 2.2 vCPU-hours."]}}